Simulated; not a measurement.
{"formula": "LaIn2Ge", "space_group": "P4/mmm", "property": "electric field gradients and quadrupole couplings", "method": {"name": "r²SCAN", "program": "dft", "known_error": "In our tests on 74 crystals, 83 quadrupole couplings of various elements lay typically 10% from the measured ones, and within 25% four times in five, though small ones can be far off."}, "notes": ["The gradients are for atoms at rest. Vzz is the tensor's principal value of largest size. A coupling is the size of eQVzz/h, for the isotope's tabulated quadrupole moment Q (Stone, IAEA, INDC(NDS)-0833, 2021).", "Spin–orbit coupling is left out, which can move the gradients at and beside In. In our tests it moved some heavy elements' by next to nothing, and Bi's in Bi₂Se₃ by over half."], "caution": "Some of these results are doubtful; see the notes after them.", "values": {"sites": {"La": {"Vzz_1e21_V_per_m2": 6.44, "asymmetry": 0.0, "isotope": "139La", "quadrupole_coupling_size_MHz": 32.1, "highest_NQR_line_MHz": 6.87}, "In": {"Vzz_1e21_V_per_m2": 7.95, "asymmetry": 0.91, "Vzz_axis": "at right angles to c", "isotope": "115In", "quadrupole_coupling_size_MHz": 148, "highest_NQR_line_MHz": 23.0}, "Ge": {"Vzz_1e21_V_per_m2": 16.2, "asymmetry": 0.0, "isotope": "73Ge", "quadrupole_coupling_size_MHz": 76.9, "highest_NQR_line_MHz": 12.8}}}, "structure": {"cell": {"a": 4.504, "c": 4.995}, "sites": [["La", "1a", 0, 0, 0], ["In", "2e", 0, 0.5, 0.5], ["Ge", "1c", 0.5, 0.5, 0]], "relaxed_in": "r²SCAN", "starting_structure": "a calculated one from the Alexandria database"}, "ground_state": {"method": "r²SCAN", "program": "dft", "energy_above_hull_meV_per_atom": 51, "magnetic_order": "none"}, "notes_on_the_results": {"notes": ["By Löwdin's projections, In's p orbital along the axis of Vzz holds 0.55 electrons, and the two across it 0.65 each on average. These counts move charge from anions to cations, so they compare only between sites with like neighbours, and to about 0.03 electron. In our tests an imbalance of under 0.2 electron followed the gradient poorly.", "At La and Ge, a coarser mesh of k-points may change the gradient by up to a quarter, or by 0.04 × 10²¹ V/m² where it is small.", "Where the asymmetry is near 1, Vzz's sign and axis say little.", "The remaining notes are on the crystal's structure and ground state.", "Another structure of this formula, one built by analogy with a form of LaIn₂Pb, in space group P4mm, lies 42 meV per atom below the crystal."]}, "run_times": {"this_property": ["r²SCAN single point with electric field gradients (4 atoms, 9,720 k-points): 16 s on 16 vCPUs (AMD EPYC).", "r²SCAN single point with electric field gradients (4 atoms, 3,718 k-points): 21 s on 4 vCPUs (AMD EPYC).", "r²SCAN single point (4 atoms, 2,178 k-points): 52 s on 4 vCPUs (Intel Xeon).", "Together these used 9.1 vCPU-minutes."]}}